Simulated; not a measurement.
{"formula": "La21Mn8Sn7C12", "space_group": "Fm-3m", "property": "surface energy and work function", "of": {"face": "(1 0 0)", "terminations": ["La5Sn5, with 2 C at 1.84 Å beneath it as cut", "2 C, with 4 La at 0.38 Å beneath it as cut"]}, "method": {"name": "r²SCAN on a slab", "program": "dft", "known_error": "In our r²SCAN tests on four faces of Fe and Ni, work functions were 0.25 to 1.0 eV too low, and Fe's mean surface energy matched measurement; other magnets' are untested."}, "notes": ["The slab was started in the crystal's magnetic order, and no other was tried at the face.", "The surface stress is rough: in our test on one face of a metal, it went from 0.8 to 1.9 N/m with the mesh and the thickness.", "The moments are sizes, for each element's outermost atoms, however deep those lie. Each is within a sphere whose radius is about 0.4 of its atom's shortest bond, so a change in that bond at the face changes the value by that alone.", "The cut breaks 14.4 La–La (3.85 to 4.02 Å), 12.3 La–Sn (3.39 to 3.95 Å), 2.9 La–C (2.67 Å) and 2.9 La–Mn (3.25 Å) bonds per nm², for the two new faces together.", "The slab's two sides differ, so its energy and stress are their means, and any pair of numbers is in the order of the terminations.", "The slab is bare and stoichiometric. A learned potential (PET-OMat) chose its cut and starting positions, from which r²SCAN relaxed it, with its middle held. A reconstruction may have been missed, and no other thickness was tried.", "The values leave out spin–orbit coupling.", "The remaining notes are on the crystal's structure and ground state.", "r²SCAN can give a metal moments that are too large, or that the real one lacks, and can choose the wrong order."], "caution": "The crystal's structure or ground state is in some doubt; see the notes after the results.", "structure": {"cell": {"a": 16.646}, "sites": [["La", "4a", 0, 0, 0], ["La", "32f", 0.1336, 0.1336, 0.1336], ["La", "48i", 0.5, 0.1678, 0.1678], ["Mn", "32f", 0.308, 0.308, 0.308], ["Sn", "4b", 0.5, 0.5, 0.5], ["Sn", "24e", 0.2092, 0, 0], ["C", "48g", 0.1109, 0.25, 0.25]], "relaxed_in": "r²SCAN", "starting_structure": "a measured one from the Crystallography Open Database", "slab": {"atoms": 96, "thickness_A": 16.6, "surface_cell": {"a": 11.77, "b": 11.77, "gamma": 90.0}}}, "values": {"mean_surface_energy_J_per_m2": 0.91, "work_function_eV": [3.23, 2.73], "mean_tensile_surface_stress_averaged_over_directions_N_per_m": 0.6, "outer_atoms_move_out_from_slab_middle_A": [{"La": {"least": -0.12, "greatest": 0.25}, "Sn": {"least": -0.85, "greatest": -0.11}}, {"C": -0.27}], "moment_within_spheres_of_topmost_atoms_μB": [{"Mn": 2.34}, {"Mn": 2.27}], "their_moment_within_spheres_in_the_crystal_μB": [{"Mn": 2.17}, {"Mn": 2.17}]}, "ground_state": {"method": "r²SCAN", "program": "dft", "energy_above_hull_meV_per_atom": 0, "magnetic_order": "antiferromagnetic", "kind_of_order_is_decided_in_this_method": false}, "notes_on_the_results": {"notes": ["Another cut of this face gives 0.92 J/m², as the mean of its two sides.", "The remaining notes are on the crystal's structure and ground state.", "The magnetic order is undecided, since the lowest states are too close to rank with confidence.", "Against the structure on which the magnetic orders were first compared, the lowest one's relaxation shifts atoms by up to 0.06 Å."]}, "run_times": {"this_property": ["The learned potential PET-OMat, first guess at the structure, which DFT may not use (48 atoms): 9 s on 4 vCPUs (AMD EPYC).", "The learned potential PET-OMat, screening and relaxations of candidate slabs, 3 runs (at most 96 atoms): from 43 s (1 face) to 2.2 min (3 faces) on 16 vCPUs (Intel Xeon), summing to 3.9 min.", "r²SCAN relaxation in a fixed cell, 3 runs (96 atoms, spin-polarised, cell with vacuum): from 17 min (16 k-points, 8 steps) to 19 min (12 k-points, 7 steps) on 32 vCPUs (Intel Xeon), summing to 53 min.", "r²SCAN relaxation in a fixed cell (96 atoms, 16 k-points, spin-polarised, cell with vacuum, 8 steps): 12 min on 16 vCPUs (Intel Xeon).", "r²SCAN single point, 4 runs (spin-polarised): from 10 min to 20 min (both of those: 96 atoms, 25 k-points, cell with vacuum) on 16 vCPUs (Intel Xeon), summing to 55 min.", "r²SCAN single point, 3 runs (spin-polarised): from 9.2 min (96 atoms, 20 k-points, cell with vacuum) to 12 min (48 atoms, 240 k-points) on 32 vCPUs (Intel Xeon), summing to 31 min.", "Together these used 64 vCPU-hours.", "These runs were for 4 cuts of its faces together."]}}